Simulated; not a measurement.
{"formula": "CaZrGeO5", "space_group": "C2/c", "property": "refractive index and optical absorption", "method": {"name": "r²SCAN by independent particles, moved to HSE06's gap, without excitons, local fields, phonons or spin–orbit coupling", "program": "dft", "known_error": "In our tests on 54 crystals with direct gaps over 1.2 eV, it missed the refractive index measured below the gap by 3% on average, while Abbe numbers were about a quarter too high, and absorption near the edge was often only half the measured."}, "notes": ["The remaining notes are on the crystal's structure and ground state.", "The gap in r²SCAN is typically 20 to 30% too narrow, by our tests."], "values": {"refractive_index_at_long_wavelengths": 1.84, "electronic_permittivity": 3.4, "refractive_index_at_589_nm": 1.87, "refractive_index_at_589_nm_by_polarisation": {"nearly perpendicular to the bc plane": 1.84, "along b": 1.87, "at 4° from c": 1.9}, "birefringence_at_long_wavelengths": 0.061, "birefringence_at_589_nm": 0.068, "abbe_number": 44, "onset_of_direct_absorption_at_1_per_μm_eV": 5.94, "onset_above_band_gap_eV": 0.27, "onset_of_direct_absorption_at_10_per_μm_eV": 6.58, "direct_absorption_at_589_nm_per_μm": 0, "efficiency_of_an_ideal_solar_cell_0.5_μm_thick_by_direct_absorption_percent": 0.0}, "structure": {"cell": {"a": 6.84, "b": 9.148, "c": 7.455, "beta": 113.18}, "sites": [["Ca", "4e", 0, 0.3305, 0.25], ["Zr", "4a", 0, 0, 0], ["Ge", "4e", 0, 0.6784, 0.25], ["O", "4e", 0, 0.0854, 0.25], ["O", "8f", 0.113, 0.2111, 0.6231], ["O", "8f", 0.1778, 0.4425, 0.9181]], "relaxed_in": "r²SCAN", "starting_structure": "a guess, made by putting other elements into a known structure and scaling its cell"}, "ground_state": {"method": "r²SCAN", "program": "dft", "energy_above_hull_meV_per_atom": 13, "magnetic_order": "none"}, "notes_on_the_results": {"notes": ["Every transition is moved up by 1.13 eV, which makes the least direct gap 5.67 eV, as in HSE06. That is also its band gap.", "The transition across r²SCAN's least direct gap, at Γ, is weak: its Kane energy 2|p|²/m is 0.39 eV, as a mean over polarisations. The first transition at that point whose mean Kane energy is 1 eV or more lies 0.21 eV higher.", "Some polarisation reaches 1 per μm at 5.84 eV, and at 6.34 eV all of them do, a spread of 0.50 eV. The first polarisation lies perpendicular to the ab plane and the last at 10° from a, 81° apart.", "Up to 13 eV, the mean ε₂, smoothed by 0.1 eV, has peaks of 5.4 at 7.5 eV and 4.0 at 11.0 eV.", "The onsets share the error of HSE06's gap. In our tests on crystals other than halides to which it gave 4 to 6 eV, HSE06 missed 14 measured band gaps by 0.4 eV on average, nearly always too narrow, and 28 edges of absorption by as much, either way."]}, "run_times": {"this_property": ["HSE06 single point with band energies (16 atoms, 24 k-points, bands at 4 k-points): 13 s on 16 vCPUs (AMD EPYC).", "r²SCAN single point with independent-particle optics (16 atoms, 84 k-points, 133 bands, k·p interpolation between the k-points): 72 s on 4 vCPUs (AMD EPYC).", "r²SCAN single point with independent-particle optics (16 atoms, 84 k-points, 1 k-point for the optics, 50 empty bands): 26 s on 4 vCPUs (AMD EPYC).", "Together these used 10 vCPU-minutes."]}}